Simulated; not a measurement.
{"formula": "RbBH4", "space_group": "F-43m", "property": "the elastic constants, and the bulk, shear and Young's moduli", "method": {"name": "small strains, starting from the crystal as relaxed in revPBE", "program": "our DFT code", "run_in": "revPBE", "as_run": ["Our DFT code strained the relaxed crystal, in revPBE."], "in_general": "The cell is strained slightly along each independent direction, its atoms are relaxed, and the elastic constants are read from the stresses, in the ground state's own method and magnetic order. The moduli are Hill's means for a dense polycrystal at 0 K. They say how a perfect crystal gives at first, and nothing of when it yields or breaks. Our DFT code, VASP or ABINIT gives the forces and stresses, and our own scripts fit the constants to them. Outside our DFT code they also relax the atoms, and they correct VASP's stress for its cutoff.", "caveats": ["At room temperature it is cubic, with its BH₄ ions oriented at random. This is an ordered cubic model, in which they all have the same orientation."]}, "notes": ["Our DFT code strained the relaxed crystal, in revPBE."], "structure": {"cell": {"a": 7.261}, "sites": [["Rb", "4a", 0, 0, 0], ["B", "4b", 0.5, 0.5, 0.5], ["H", "16e", 0.4019, 0.4019, 0.4019]], "relaxed_in": "revPBE", "starting_structure": "a calculated one from the Materials Project"}, "values": {"bulk_modulus_in_GPa": 9, "shear_modulus_in_GPa": 6, "Young's_modulus_in_GPa": 14}, "notes_on_the_results": {"notes": ["Elastic constants in GPa (atoms relaxed under strains of about 1%): C₁₁ = 17.7, C₁₂ = 4.5, C₄₄ = 5.0.", "A polycrystal, by Hill's mean: bulk modulus 8.9 GPa, shear modulus 5.6 GPa, Young's modulus 13.9 GPa, Poisson's ratio 0.24."]}, "run_times": {"this_calculation": ["Our DFT code, revPBE relaxation in a fixed cell for the elastic constants, 2 runs (6 atoms, 6×6×6 k-mesh, 3 steps): 15 s each on 4 vCPUs (Intel Xeon)."]}}